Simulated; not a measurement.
{"formula": "Y4Ni3Ga", "space_group": "Pmm2", "property": "optical response and colour of a metal", "method": {"name": "r²SCAN", "program": "dft", "known_error": "In our tests on 21 metals, its reflectance near 633 nm missed the measured one by 4 percentage points in the median, but by 19 to 28 in copper, TiN and AuAl₂, and in an earlier test by 38 in VN."}, "notes": ["The spectrum is that of independent particles, without local fields or spin–orbit coupling. The free electrons' damping isn't calculated, but taken as 0.1 eV. The transitions between bands are smeared by 0.1 eV, and their lifetimes, which would smooth peaks and dips, are left out.", "A reflectance is a flat surface's at normal incidence, and the colour is that of its mirror reflection in daylight. They and ε are means over polarisations. The film is free-standing and has that mean ε, and the sunlight is AM1.5G. The sphere is far smaller than the wavelength, and a value for a range is a mean over photon energy.", "The lowest plasmon is taken as the first energy at which ε₁ rises through zero with an ε₂ under 2, or under 5 if that zero is sharp. The strongest peak of energy loss can lie far higher. Over 8 eV ε₁ often grazes zero, so the plasmon can be many eV wide, and another zero could have counted. Its energy hasn't been tested against measurement."], "structure": {"cell": {"a": 3.779, "b": 4.278, "c": 10.361}, "sites": [["Y", "1a", 0, 0, 0], ["Y", "1b", 0, 0.5, 0.2946], ["Y", "1c", 0.5, 0, 0.5067], ["Y", "1d", 0.5, 0.5, 0.7727], ["Ni", "1a", 0, 0, 0.7067], ["Ni", "1b", 0, 0.5, 0.5738], ["Ni", "1c", 0.5, 0, 0.213], ["Ga", "1d", 0.5, 0.5, 0.0744]], "relaxed_in": "r²SCAN", "starting_structure": "a calculated one from the Alexandria database"}, "values": {"unscreened_plasma_energy_of_free_electrons_eV": 3.02, "least_unscreened_plasma_energy_over_polarisations_eV": 1.68, "polarisation_of_plasmon_and_onset": "along a", "lowest_plasmon_eV": 13.35, "interband_onset_eV": null, "reflectance_percent": {"450 nm": 54, "550 nm": 56, "633 nm": 58, "650 nm": 58}, "permittivity_at_633_nm": {"ε1": -4.9, "ε2": 17}, "interband_ε2": {"0.5 eV": 68, "0.75 eV": 52, "1 eV": 37, "1.25 eV": 32, "1.5 eV": 24, "2 eV": 17, "3 eV": 9.8, "5 eV": 5.2}, "plasmonic_quality_−ε1/ε2_at_633_nm": 0.29, "colour_CIELAB": {"L*": 79, "a*": 1, "b*": 2, "C*": 2}, "sunlight_absorbed_by_an_opaque_piece_percent": 39, "daylight_through_a_10_nm_film_percent": 28, "width_of_hyperbolic_range_eV": 0.0, "absorption_of_a_small_sphere_in_water_um2_per_um3": {"400 to 700 nm": 20, "700 to 1350 nm": 5.3}, "mean_interband_ε2_from_800_to_2500_nm": 41}, "ground_state": {"method": "r²SCAN", "program": "dft", "energy_above_hull_meV_per_atom": 28, "magnetic_order": "none"}, "notes_on_the_results": {"notes": ["The free electrons' plasma energy is 3.02 eV (3.8 along a, 3.2 along b and 1.7 along c). The plasmon is given for light polarised along a, where the crystal conducts best. With the transitions between bands, the lowest plasmon lies at 13.35 eV, where that polarisation's ε₁ rises through zero and ε₂, with the free electrons' part, is 0.57.", "For light polarised along a, the ε₂ of the transitions between bands is already over 1 at 0.3 eV, the lowest energy that is looked at, so no onset is given. A clear window, in which it stays under 1 just above the plasmon, is looked for only where the plasmon lies under 5 eV.", "At 633 nm, depending on the polarisation, it reflects 59% along a, 58% along b and 57% along c, a contrast of 2 points.", "The absorption of a small sphere of it in water has no strong, clear peak between 0.5 and 5 eV, but rises to 84 μm² per μm³ by 5 eV. The sphere's plasmon needs ε₁ near −3.5 and a small ε₂.", "From 0.3 eV, the lowest energy that is looked at, to 1.17 eV, ε₁ is negative for one polarisation and positive for another, and that is the widest of several such stretches. But to count as hyperbolic it has to be larger in size than ε₂ in both, and no such range is 0.05 eV wide. Within that stretch it comes nearest at 0.33 eV, where ε is −73 + 146i along a, −70 + 147i along b and 46 + 90i along c."]}, "run_times": {"this_property": ["r²SCAN single point with independent-particle optics (8 atoms, 336 k-points, 168-point k-mesh for the optics, 142 bands, k·p interpolation between the k-points): 2.1 min on 4 vCPUs (AMD EPYC)."]}}